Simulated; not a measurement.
{"formula": "CsTlOsO4", "space_group": "I-4", "property": "band gap", "method": {"name": "HSE06, without phonons or spin–orbit coupling, but for the values that name the coupling", "program": "dft", "known_error": "In our tests on 13 compounds of Ru, Rh or Os without moments, to which it gave under 2.3 eV, HSE06's gap was always wider than the measured one, by 0.35 eV on average."}, "notes": ["If this gap lies between the filled and the empty d levels of Os, excitations within that shell can absorb light far below it.", "The change that spin–orbit coupling makes to the gap is from HSE06 made self-consistent with it."], "values": {"band_gap_eV": 2.57, "gap_type": "direct", "valence_top_at": "Γ", "conduction_bottom_at": "Γ", "least_direct_gap_eV": 2.57, "band_gap_with_spin_orbit_eV": 2.53, "least_direct_gap_with_spin_orbit_eV": 2.53}, "structure": {"cell": {"a": 6.604, "c": 8.042}, "sites": [["Cs", "2a", 0, 0, 0], ["Tl", "2b", 0, 0, 0.5], ["Os", "2c", 0, 0.5, 0.25], ["O", "8g", 0.1599, 0.2994, 0.3165]], "relaxed_in": "r²SCAN+rVV10", "starting_structure": "a calculated one from the Alexandria database"}, "ground_state": {"method": "r²SCAN+rVV10", "program": "dft", "energy_above_hull_meV_per_atom": 139, "band_gap_eV": 1.55, "band_gap_with_spin_orbit_eV": 1.5, "magnetic_order": "none"}, "run_times": {"this_property": ["HSE06 single point, 2 runs (7 atoms): 10 s (3×3×3 k-mesh) and 15 s (4×4×4 k-mesh) on 16 vCPUs (Intel Xeon).", "HSE06+SOC single point (7 atoms, 3×3×3 k-mesh): 50 s on 16 vCPUs (Intel Xeon).", "Together these used 20 vCPU-minutes."]}}